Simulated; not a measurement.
{"kind": "a ferroelectric domain wall in a random alloy", "material": "Ga₀.₆₃₀Sc₀.₃₇₀N", "phase": "wurtzite (P6₃mc), whose non-polar parent has flat hexagonal layers. That phase is assumed, and needn't be the stable one, nor switch in practice", "condition": "on its own relaxed lattice", "wall": "180° wall on (21-30), an IDB* with a kink every 2½ cells, whose step moves those kinks", "method": "Plane-wave PAW DFT at 0 K, with no applied field and no zero-point energy, in the DFT code, whose builds are named with the runs below. The main method is r²SCAN+rVV10, on whose forces the structures were relaxed. The periodic cell has 216 sites and two walls, and is 29 Å long. It holds one random arrangement (number 1), with the guests spread evenly over the planes, and its lattice is the single domain's, relaxed in the host's shape. The wall's energy is the mean of four walls, from two cells in which the domains have changed places, so that the alloy's local preference for either domain cancels. One wall was then put at four places, 1.1 Å apart, which climbing elastic bands join. The learned potential PET-MAD proposed starts and steps. It relaxed 6 shaken copies of each single domain, 11 of each place of the wall and several starting paths for each band, and DFT tried the lowest. A copy of a single domain in which a row had reversed wasn't counted, though in a rich alloy one can be lower. The values in r²SCAN, PBEsol, LDA and HSE06 are single points on the main method's structures, stretched as each one's lattice of the pure host is, which tend to agree better than separate relaxations would. In a rich alloy the pure host's stretch leaves the other methods under stress. The DFT code's energies are on a shifted 2×2×1 k-mesh, at a cutoff of 540 eV (510 in HSE06). Its search for lower electronic states was on for each of those points, which were closed shells, without spin. Each step reverses only two columns, so its barrier goes by the few cations in those, and no mean is given.", "numerical_checks": "One arrangement in a small cell is only a sample. Along one series of AlScN the wall's energy strayed from a smooth trend by up to about 20%. Barriers hold only for the cell that is named, since in AlN eight lone defects' effects on one changed by 100% of their mean size, on average, in a cell of twice the area.", "series": ["The 180° wall on (21-30), an IDB* with a kink every 2½ cells, whose step moves those kinks, in GaN alloyed with Sc, in arrangement 1, changing the share of its Ga that is replaced", "The 180° wall on (21-30), an IDB* with a kink every 2½ cells, whose step moves those kinks, in GaN with about 38% of its Ga replaced, in arrangement 1, changing the guests"], "lab_check": "No measured barrier or binding energy was found, nor any directly measured wall energy, so those are unchecked. The main method met five of six marks on walls' structure and gap, which were set beforehand. At GaN's (10-10) wall one domain's Ga layers lie 7.5 pm along c from the other's N layers, against a measured 8 ± 1 (7% less), and the wall expands by 4.7 pm, against 0 ± 4, which is the miss (1.7% of the planes' spacing; Labat et al., doi:10.1021/acsnano.5b03857). That plane is lower than (11-20), as is seen. The gap there is unchanged within 0.4%, where luminescence suggests a fall of 0.55% (arXiv:1607.04036). That met its mark only barely, so small changes of a gap shouldn't be trusted. In GaN with 31% Sc, the steps between facing columns are 2% larger for the metals, and 15% smaller for N, than those imaged in a film that its authors modelled at that share (arXiv:2312.08645).", "wall_energy_mJ_per_m2": {"r²SCAN+rVV10": 232, "r²SCAN": 220, "PBEsol": 212, "LDA": 227, "HSE06": 213}, "agreement": "The methods agree on the sign of the wall's energy, and span 9% of the largest value.", "frame": "The wall lies in the xy plane, with the domain A above it and B below, and a step moves it upwards, so that B grows. From the non-polar parent, A's cations are shifted against its anions towards +x, and B's towards −x, and at a 90° wall both towards +z as well. A row is a line of atoms along x.", "steps": [{"band": 1, "cations_in_the_rows_that_reverse": {"Ga": 2, "Sc": 2}, "barrier_upwards_and_downwards_eV": {"r²SCAN+rVV10": [0.438, 0.332], "r²SCAN": [0.447, 0.341], "PBEsol": [0.421, 0.333], "LDA": [0.427, 0.338], "HSE06": [0.465, 0.361]}}, {"band": 2, "cations_in_the_rows_that_reverse": {"Ga": 2, "Sc": 2}, "barrier_upwards_and_downwards_eV": {"r²SCAN+rVV10": [0.152, 0.561], "r²SCAN": [0.152, 0.559], "PBEsol": [0.149, 0.508], "LDA": [0.156, 0.527], "HSE06": [0.167, 0.565]}}, {"band": 3, "cations_in_the_rows_that_reverse": {"Ga": 3, "Sc": 1}, "barrier_upwards_and_downwards_eV": {"r²SCAN+rVV10": [0.682, 0.452], "r²SCAN": [0.676, 0.451], "PBEsol": [0.635, 0.425], "LDA": [0.676, 0.456], "HSE06": [0.668, 0.448]}}], "in_r²SCAN+rVV10": {"lattice_Å": {"a": 3.313, "c": 5.192}, "shift_between_the_domains_as_a_share_of_the_pure_host's": 0.916, "wall's_area_in_the_cell_Å2": 91.0, "pure_host's_wall_energy_mJ_per_m2": 390, "bonds_and_charges": {"about": "An ion's neighbours are the counter-ions within 1.27 times the mean of its three shortest bonds.", "in_a_single_domain": {"Ga": {"ions_by_number_of_neighbours": {"4": 68}, "shortest_mean_longest_bond_Å": [1.912, 1.965, 2.037], "least_and_most_Bader_charge": [1.62, 1.66]}, "N": {"least_and_most_Bader_charge": [-1.84, -1.65]}, "Sc": {"ions_by_number_of_neighbours": {"4": 40}, "shortest_mean_longest_bond_Å": [2.025, 2.076, 2.161], "least_and_most_Bader_charge": [1.87, 1.91]}}, "within_2.9_Å_of_the_walls": {"Ga": {"ions_by_number_of_neighbours": {"4": 29}, "shortest_mean_longest_bond_Å": [1.902, 1.967, 2.092], "least_and_most_Bader_charge": [1.6, 1.66]}, "N": {"least_and_most_Bader_charge": [-1.82, -1.65]}, "Sc": {"ions_by_number_of_neighbours": {"4": 19}, "shortest_mean_longest_bond_Å": [2.018, 2.074, 2.151], "least_and_most_Bader_charge": [1.87, 1.91]}}}}, "gap_on_the_k-mesh,_which_misses_Γ,_in_a_single_domain_and_with_the_walls_eV": {"r²SCAN+rVV10": [3.6, 3.53], "HSE06": [4.39, 4.32]}, "structure_in_r²SCAN+rVV10": {"about": "The atoms within 2.9 Å of the plane where the domains were joined, in Å.", "cell": [[10.383, 0.0, 0.0], [0.0, 8.765, 0.0], [-0.014, 3.034, 29.397]], "atoms": ["Ga -0.432 2.489 -2.891", "Ga 2.152 4.369 -2.575", "N 0.181 4.311 -2.496", "Ga 7.370 4.412 -2.590", "N 5.452 4.503 -2.628", "Ga -0.523 8.177 -1.806", "N 2.881 8.155 -1.867", "Sc 4.930 8.117 -1.867", "N 7.835 8.163 -1.832", "Sc 2.270 1.284 -1.536", "N 0.126 1.225 -1.508", "Ga 7.310 1.319 -1.544", "N 5.293 1.340 -1.569", "Ga -0.434 5.028 -0.802", "N 2.798 4.914 -0.829", "Sc 4.904 4.989 -0.701", "N 7.909 5.025 -0.784", "Sc 2.251 6.870 -0.423", "N 0.100 6.878 -0.461", "Ga 7.339 6.855 -0.402", "N 5.301 6.929 -0.232", "Ga 0.254 1.837 0.337", "N 2.338 1.740 0.487", "Sc 5.277 1.848 0.444", "N 7.397 1.950 0.301", "Sc 2.687 3.712 0.865", "N -0.294 3.686 0.636", "Ga 8.039 3.709 0.705", "N 4.785 3.755 0.962", "Ga 0.228 7.560 1.404", "N 2.216 7.557 1.534", "Ga 5.474 7.443 1.625", "N 7.446 7.400 1.446", "Ga 2.897 0.554 1.927", "N -0.354 0.623 1.695", "Sc 7.962 0.602 1.775", "N 4.883 0.489 2.010", "Sc 0.082 4.381 2.586", "N 2.136 4.335 2.766", "Ga 5.512 4.343 2.636", "N 7.529 4.334 2.530", "N -0.377 6.383 2.803", "Ga 8.056 6.247 2.844"]}, "run_times": ["r²SCAN+rVV10 relaxation of the unit cell, with starts or steps proposed by the learned potential PET-MAD, and its Berry phases (4 atoms): 25 s on 8 vCPUs (AMD EPYC).", "r²SCAN+rVV10 relaxations and elastic bands of a clean wall in the DFT code, with starts or steps proposed by the learned potential PET-MAD (108 atoms): 1,706 s on 8 vCPUs (AMD EPYC).", "r²SCAN+rVV10 single points, with a search for lower electronic states (108 atoms): 219 s on 8 vCPUs (AMD EPYC).", "r²SCAN+rVV10 relaxations of the alloy's two single domains, in the DFT code, with starts or steps proposed by the learned potential PET-MAD (216 atoms): 736 s on 16 vCPUs (Intel Xeon).", "r²SCAN+rVV10 relaxations of the alloy with the wall at one place, in the DFT code, with starts or steps proposed by the learned potential PET-MAD, 5 runs (216 atoms): 291 to 629 s each on 16 vCPUs (AMD EPYC, AMD EPYC 9755, Intel Xeon).", "r²SCAN+rVV10 elastic bands of one step of the wall, in the DFT code, with starts or steps proposed by the learned potential PET-MAD, 3 runs (216 atoms): 3,152 to 6,311 s each on 16 vCPUs (AMD EPYC 9755, Intel Xeon).", "r²SCAN+rVV10 single points, with a search for lower electronic states (216 atoms): 6,976 s on 16 vCPUs (Intel Xeon).", "r²SCAN relaxation of the unit cell, with starts or steps proposed by the learned potential PET-MAD, and its Berry phases (4 atoms): 25 s on 8 vCPUs (AMD EPYC).", "r²SCAN single points, with a search for lower electronic states (216 atoms): 3,593 s on 16 vCPUs (Intel Xeon).", "PBEsol relaxation of the unit cell, with starts or steps proposed by the learned potential PET-MAD, and its Berry phases (4 atoms): 22 s on 8 vCPUs (AMD EPYC).", "PBEsol single points, with a search for lower electronic states (216 atoms): 1,975 s on 16 vCPUs (Intel Xeon).", "LDA relaxation of the unit cell, with starts or steps proposed by the learned potential PET-MAD, and its Berry phases (4 atoms): 28 s on 8 vCPUs (AMD EPYC).", "LDA single points, with a search for lower electronic states (216 atoms): 574 s on 16 vCPUs (Intel Xeon).", "HSE06 relaxation of the unit cell, with starts or steps proposed by the learned potential PET-MAD (4 atoms): 28 s on 8 vCPUs (AMD EPYC).", "HSE06 single points, with a search for lower electronic states (216 atoms): 261 s on one H100."]}